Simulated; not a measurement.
{"material": "amorphous Nb₆₁Ti₃₉ oxide", "family": "optical oxide films and glasses", "design": {"base": "Ti", "second": "Nb", "second_percent": 61, "third": null, "third_percent": 0, "fourth": null, "fourth_percent": 0}, "nominal_atomic_percent": {"Nb": 18.46, "O": 69.74, "Ti": 11.8}, "method": "The learned potential PET-MAD-S 1.6 cooled 6 melts of about 98 atoms (starting temperature 2900 to 3900 K) at 65 to 85 K/ps, with its pressure corrected to DFT's, to 45% of their starting temperature, and then to 300 K in a few ps. r²SCAN+rVV10 then relaxed each glass's atoms and volume at 0 K. Springs kept the hot anions from pairing. So fast a quench leaves more disorder than a real glass has, and the composition may really crystallise or unmix. VASP then calculated the cells in r²SCAN+rVV10 at one k-point, without spin. A cell counts as relaxed if no force is over 0.15 eV/Å. A learned potential proposes how the ions follow a strain or a field, and directions in which it slides are pinned. That can leave one cell's modulus a fifth too high. The moduli are Voigt's averages, an upper bound. Neighbours are counted within 1.32 times the cation's usual distance to its three nearest anions, and their means are over the cations. The mean bond length averages each kind of bond's median. The formation energy is from the elements' crystals and molecules, whose runs had their own cutoff and k-meshes, with no correction. The electrons' responses are plain r²SCAN's. The spectrum is of independent electrons on a finer mesh, with the empty bands raised by HSE06's shift. Tauc's line is fitted where α is 30,000 to 200,000 per cm, and no gap is given where it ends well below the cells' lowest transitions. The index is at 633 nm, from ε∞ in a finite field, with that spectrum's dispersion.", "check_against_measurements": {"summary": "Against measurements on dense films and bulk glasses of oxides and oxynitrides, this method's mean error, and its root-mean-square error in a change, were: density 1% low and 5% (45 cases); Young's modulus 18% low and 21% (29 cases); index 1% high and 3% (34 cases); dielectric constant κ 3% low and 37% (76 cases); Tauc gap 13% low and 23% (31 cases, and 1 with no value). Over amorphous materials of all sorts, they were 1% high and 2% for 50 bond lengths, and 1% high and 13% for 53 coordination numbers. No formation energy or thermal conductivity was compared.", "properties": {"density": {"bar": "met", "least_change_taken_as_resolved": "12%"}, "Young's modulus": {"bar": "missed, with an error in a change of 21% (23% among films), against a bar of 11% and 64% for predicting no change", "least_change_taken_as_resolved": "26%"}, "refractive index": {"bar": "missed, with an error in a change of 4.1% among films, against a bar of 3.5% and 19% for predicting no change", "least_change_taken_as_resolved": "7%"}, "dielectric constant κ": {"bar": "missed, with an error in a change of 37% (45% among films), against a bar of 15% and 90% for predicting no change", "least_change_taken_as_resolved": "57%"}, "Tauc gap": {"bar": "missed, with an error in a change of 23%, against a bar of 9% and 39% for predicting no change", "least_change_taken_as_resolved": "26%"}, "mean bond length": {"bar": "missed, with an error in a change of 2.7% among films, against a bar of 2% and 22% for predicting no change", "least_change_taken_as_resolved": "4%"}, "mean coordination number": {"bar": "missed, with an error in a change of 13% (15% among films), against a bar of 10% and 69% for predicting no change", "least_change_taken_as_resolved": "17%"}}}, "density_g_per_cm3": {"mean": 4.299, "standard_error": 0.085, "cells": 6}, "youngs_modulus_gpa": {"mean": 84.274, "standard_error": 6.751, "cells": 5}, "refractive_index": {"mean": 2.298, "standard_error": 0.028, "cells": 4}, "static_dielectric_constant": {"mean": 26.808, "standard_error": 2.524, "cells": 4}, "tauc_gap_ev": {"mean": 4.127, "standard_error": 0.062, "cells": 4}, "mean_coordination": {"mean": 5.565, "standard_error": 0.07, "cells": 6}, "mean_bond_length_angstrom": {"mean": 1.941, "standard_error": 0.009, "cells": 6}, "formation_energy_ev_per_atom": {"mean": -2.997, "standard_error": 0.003, "cells": 6}, "reuss_lower_bound_on_youngs_modulus_gpa": 65.612, "neighbours": {"Nb": {"O": {"number": 5.676, "median_distance_angstrom": 1.956}}, "O": {"Nb": {"number": 1.502, "median_distance_angstrom": 1.956}, "Ti": {"number": 0.912, "median_distance_angstrom": 1.915}}, "Ti": {"O": {"number": 5.391, "median_distance_angstrom": 1.915}}}, "spectrum": {"note": "Near and below the gap it includes the defect states that so fast a quench leaves.", "photon_energy_ev": [3.1, 3.6, 4.1, 4.6, 5.1, 5.6, 6.1, 6.6, 7.1], "epsilon_2": [0.0, 0.008, 0.051, 1.126, 4.165, 6.407, 6.909, 6.614, 6.029]}, "notes_on_the_results": {"remarks": ["Cell 6 gave no elastic constants. They came out unstable, which this method's noise can cause.", "HSE06's highest filled and lowest empty levels at Γ, which may be a defect's, lie 4.25, 4.04, 4.29, 3.62 eV apart in the cells. It puts the six levels on each side of the gap 1.12 eV further apart, on average, than r²SCAN does.", "Tauc's line is fitted to the cells' mean r²SCAN spectrum of independent electrons, raised by that much, where α is 30,000 to 200,000 cm⁻¹. α first reaches 10,000 cm⁻¹ at 4.25 eV and 100,000 cm⁻¹ at 4.65 eV.", "The cells' own indices are 2.316, 2.280, 2.230, 2.365, and those cells' mean density is 4.358 g/cm³."]}, "run_times": ["melt and quench on the learned potential PET-MAD-S 1.6 (with VASP's single points, to correct its pressure), 5 runs (96 to 99 atoms): 7,840 to 8,962 s each on 4 vCPUs (AMD EPYC).", "r²SCAN+rVV10 relaxation in VASP, 6 runs (96 to 99 atoms): 415 to 1,875 s each on 16 vCPUs (AMD EPYC, Intel Xeon).", "r²SCAN response to a field in VASP, 4 runs (96 to 99 atoms): 1,986 to 3,618 s each on 16 vCPUs (AMD EPYC, Intel Xeon).", "r²SCAN+rVV10 force constants in VASP, 4 runs (96 to 99 atoms): 623 to 2,877 s each on 16 vCPUs (AMD EPYC, Intel Xeon).", "r²SCAN+rVV10 elastic constants in VASP, 5 runs (96 to 99 atoms): 1,219 to 2,781 s each on 16 vCPUs (AMD EPYC, Intel Xeon).", "HSE06 levels in VASP, 4 runs (96 to 99 atoms): 202 to 334 s each on 16 vCPUs (AMD EPYC, Intel Xeon).", "r²SCAN optical spectrum in VASP, 4 runs (96 to 99 atoms): 692 to 1,001 s each on 16 vCPUs (AMD EPYC, Intel Xeon).", "melt and quench on the learned potential PET-MAD-S 1.6 (96 atoms): 3,905 s on 4 vCPUs (Intel Xeon).", "r²SCAN+rVV10 elastic constants in VASP, with no result: 1,165 s on 16 vCPUs (AMD EPYC)."]}